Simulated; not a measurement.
{"formula": "W3O8", "space_group": "Pbam", "property": "a calculation that gave no result", "of": {"calculation": "the phonons' Boltzmann equation", "settings": {"functional": "r2SCAN+U", "temperature": 300, "grain": 100}}, "method": {"name": "the phonons' Boltzmann equation, for the crystal as relaxed in r²SCAN+U (U = 3 eV on W)", "program": "dft"}, "notes": ["The remaining notes are on the crystal's structure and ground state.", "A real form can lie above another if it is made at high pressure or temperature. DFT can also misrank two forms, as r²SCAN puts rutile above anatase, and hcp Co above bcc.", "The magnetic orders were compared without spin–orbit coupling, which is strong on W, and can change which is lowest.", "r²SCAN+U can choose the wrong magnetic order, or give one to a crystal that really has none.", "A U can give moments to a compound with one d electron that really has none, as it does the metal SrVO₃, and VO₂, whose ions really pair."], "caution": "The crystal's structure or ground state is in some doubt; see the notes after the results.", "structure": {"cell": {"a": 10.375, "b": 14.235, "c": 3.787}, "sites": [["W", "4g", 0.0299, 0.112, 0], ["W", "4g", 0.1264, 0.6688, 0], ["W", "4g", 0.212, 0.4149, 0], ["O", "4g", 0.0659, 0.3453, 0], ["O", "4g", 0.1134, 0.9883, 0], ["O", "4g", 0.1377, 0.5292, 0], ["O", "4g", 0.1322, 0.8151, 0], ["O", "4g", 0.183, 0.1716, 0], ["O", "4h", 0.0236, 0.1134, 0.5], ["O", "4h", 0.1248, 0.6707, 0.5], ["O", "4h", 0.227, 0.4089, 0.5]], "relaxed_in": "r²SCAN+U (U = 3 eV on W)", "starting_structure": "a calculated one from the Materials Project"}, "ground_state": {"method": "r²SCAN+U", "program": "dft", "energy_above_hull_meV_per_atom": 25, "magnetic_order": "antiferromagnetic"}, "notes_on_the_results": {"notes": ["The conductivity isn't settled, since in 2 of the 18 pairs of displaced supercells the electrons settled with other magnetic moments than the crystal's at rest. The supercells have other k-points and another smearing than the ground state, which can change a metal's moments too.", "The remaining notes are on the crystal's structure and ground state.", "Another structure of this formula, one from the Materials Project in space group Cmmm, lies 11 meV per atom below the crystal.", "The crystal comes out as a metal with its U, which suits insulators: a U favours moments, and an order of charges or orbitals that would open a gap can be missed.", "A U works against bonds between atoms of Mo or W, and favours moments in their place: in our tests with r²SCAN, it removed the pairs of MoO₂'s measured structure, and took the real La₂Mo₂O₇ from 9 to 67 meV per atom above the hull. Here such atoms have moments and lie near enough to bond, so those moments, the structure and any gap may be false, and the crystal may seem more stable than it is."]}, "run_times": {"this_calculation": ["Drawing of randomly displaced supercells: 4 s on 4 vCPUs (AMD EPYC).", "r²SCAN+U single point, 35 runs (spin-polarised): from 3.6 min (132 atoms, 18 k-points) to 14 min (220 atoms, 12 k-points) on 16 vCPUs, summing to 4.8 h.", "r²SCAN+U single point, 5 runs (spin-polarised): from 10 s (132 atoms, 18 k-points) to 39 s (220 atoms, 24 k-points) on one H100 GPU, summing to 2.0 min.", "Together these used 77 vCPU-hours and 2.0 min of an H100."]}}